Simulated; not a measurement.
{"formula": "Ba3Sr3Ca8", "space_group": "C2/m", "property": "relaxed structure and formation energy", "method": {"name": "r²SCAN", "program": "dft", "known_error": "On alloys and other crystals with few anions or none in our tests, it missed measured formation enthalpies by 0.05 eV per atom and volumes by 1.5% on average. Its competing phases and elements may have used any of our builds. Put on one zero, their energies agreed within 0.13 meV per atom in nine of ten, but about one magnetic run in fifty ended in another state."}, "notes": ["A learned potential took the relaxation's first steps, and DFT finished it. No distortion of lower symmetry was looked for, except any that an order of spins or orbitals brings, so the crystal may be unstable against one.", "The hull is built from a list of measured and predicted phases of these elements, in the same method. Most of those were relaxed by a learned potential and then loosely by DFT, which in a few left the potential's cell as it was.", "The states at the Fermi level are averaged over about 0.1 eV.", "A label such as Ba1 counts that element's sites, in the structure's order.", "The formation energy is relative to bcc Ba, fcc Sr (ferromagnetic in r²SCAN, unlike the real metal; the moments lower that metal by about 8 meV per Sr atom) and fcc Ca."], "caution": "Some of these results are doubtful; see the notes after them.", "values": {"formation_energy_eV_per_atom": 0.012, "energy_above_hull_meV_per_atom": 20, "cohesive_energy_eV_per_atom": 2.0, "band_gap_eV": 0.0, "states_at_fermi_level_per_eV_per_atom": 0.71, "unenhanced_sommerfeld_coefficient_mJ_per_K2_per_mol_of_atoms": 1.67, "density_g_per_cm3": 2.33, "volume_Å3_per_atom": 50.68, "magnetic_order": "ferromagnetic", "kind_of_order_is_decided_in_this_method": false, "net_moment_μB_per_formula_unit": 0.77, "dimensions_of_bonding": 3, "is_polar": false, "nearest_neighbours_Å": {"Ca–Ca": 3.81, "Sr–Ca": 4.03, "Ba–Ca": 4.1}, "neighbours": {"Ba1": "4 Ca at 4.28 Å, 4 Sr at 4.37 Å and 4 Ba (2 at 4.44 and 2 at 4.46 Å) [cuboctahedron]", "Ba2": "6 Ca at 4.10 to 4.61 Å, 4 Sr (2 at 4.27 and 2 at 4.36 Å) and 3 Ba (2 at 4.44 and 1 at 4.46 Å)", "Sr1": "4 Ca at 4.06 Å, 4 Ba at 4.27 Å and 4 Sr (2 at 4.44 and 2 at 4.64 Å)", "Sr2": "6 Ca at 4.03 to 4.58 Å, 4 Ba (2 at 4.36 and 2 at 4.37 Å) and 3 Sr (2 at 4.44 and 1 at 4.64 Å)", "Ca1": "7 Ca at 3.83 to 4.44 Å, 4 Sr at 4.06 Å and 1 Ba at 4.58 Å", "Ca2": "6 Ca (2 at 3.81, 2 at 3.85 and 2 at 3.87 Å) and 3 Sr (2 at 4.03 and 1 at 4.15 Å)", "Ca3": "6 Ca (2 at 3.82, 2 at 3.83 and 2 at 3.86 Å) and 3 Ba (2 at 4.10 and 1 at 4.61 Å) [3 more Ca at 4.44 to 4.60 Å]", "Ca4": "7 Ca at 3.81 to 4.44 Å, 4 Ba (2 at 4.17 and 2 at 4.28 Å) and 1 Sr at 4.58 Å"}, "lowest_mixture_of_other_formulas": [{"formula": "Ca", "share_of_atoms": 0.481}, {"formula": "Sr2Ca", "space_group": "P-3m1", "share_of_atoms": 0.272, "formation_energy_eV_per_atom": -0.01, "structure_is_from": "our own calculations"}, {"formula": "Ba13Sr2", "space_group": "P-1", "share_of_atoms": 0.247, "formation_energy_eV_per_atom": -0.022, "structure_is_from": "Alexandria"}], "energy_above_that_mixture_meV_per_atom": 20}, "structure": {"cell": {"a": 24.952, "b": 4.438, "c": 14.805, "beta": 120.06}, "sites": [["Ba", "2a", 0, 0, 0], ["Ba", "4i", 0.0765, 0, 0.3445], ["Sr", "2d", 0, 0.5, 0.5], ["Sr", "4i", 0.4085, 0, 0.1392], ["Ca", "4i", 0.1498, 0, 0.697], ["Ca", "4i", 0.2284, 0, 0.0842], ["Ca", "4i", 0.2814, 0, 0.43], ["Ca", "4i", 0.3388, 0, 0.7879]], "relaxed_in": "r²SCAN", "before_relaxation": {"source": "a calculated one from the Alexandria database", "space_group": "C2/m", "cell": {"a": 21.105, "b": 5.756, "c": 13.045, "beta": 120.12}, "sites": [["Ba", "2a", 0, 0, 0], ["Ba", "4i", 0.0781, 0, 0.3663], ["Sr", "2d", 0, 0.5, 0.5], ["Sr", "4i", 0.4212, 0, 0.1353], ["Ca", "4i", 0.1498, 0, 0.7273], ["Ca", "4i", 0.2168, 0, 0.0762], ["Ca", "4i", 0.2835, 0, 0.4187], ["Ca", "4i", 0.3468, 0, 0.7745]]}}, "notes_on_the_results": {"notes": ["The crystal's relaxation moved far from the starting structure.", "Another structure of this formula, one from Alexandria in space group C2/m too but with its atoms arranged differently, lies 21 meV per atom above the crystal.", "The magnetic order is undecided, since no order with opposed spins was tried. DFT often gives a metal weak moments that the real one lacks, so this one's may not be real."]}, "run_times": {"relaxation_and_ground_state": ["The learned potential PET-MAD, first guess at the structure, which DFT may not use (14 atoms): 15 s on 4 vCPUs (AMD EPYC).", "r²SCAN single point, 2 runs (14 atoms): 21 s (48 k-points, light settings) and 75 s (24 k-points, spin-polarised) on 4 vCPUs (AMD EPYC).", "r²SCAN single point, 2 runs (14 atoms, 48 k-points, spin-polarised, light settings): 43 to 46 s each on 16 vCPUs (AMD EPYC).", "r²SCAN relaxation, 5 runs (14 atoms): from 21 s (144 k-points, 2 steps) to 6.5 min (60 k-points, spin-polarised, 16 steps) on 16 vCPUs (AMD EPYC), summing to 13 min.", "r²SCAN single point with band energies (14 atoms, 144 k-points, bands at 138 k-points, spin-polarised): 3.2 min on 16 vCPUs (AMD EPYC).", "Together these used 4.8 vCPU-hours."]}}